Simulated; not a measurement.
{"formula": "TaW", "space_group": "P4/nmm", "property": "surface energy and work function", "of": {"face": "(0 0 1)", "termination": "Ta, with W at 1.64 Å beneath it as cut"}, "method": {"name": "r²SCAN on a slab", "program": "dft", "known_error": "In our r²SCAN tests, work functions were 0.2 eV too low on average and up to 0.7 (37 faces of 16 crystals), and five elements' mean surface energies within 21% of measurement; compounds' are untested."}, "notes": ["The surface stress is rough: in our test on one face of a metal, it went from 0.8 to 1.9 N/m with the mesh and the thickness.", "The cut breaks 38.9 Ta–Ta (2.85 Å) and 19.4 Ta–W (3.36 Å) bonds per nm², for the two new faces together.", "The slab is bare and stoichiometric. A learned potential (PET-OMat) chose its cut and starting positions, from which r²SCAN relaxed it. A reconstruction may have been missed, and no other thickness was tried.", "The values leave out spin–orbit coupling."], "structure": {"origin_choice": 2, "cell": {"a": 3.208, "c": 6.541}, "sites": [["Ta", "2c", 0.25, 0.25, 0.1316], ["W", "2c", 0.25, 0.25, 0.6177]], "relaxed_in": "r²SCAN", "starting_structure": "a calculated one from the Alexandria database", "slab": {"atoms": 8, "thickness_A": 13.1, "surface_cell": {"a": 3.21, "b": 3.21, "gamma": 90.0}}}, "values": {"surface_energy_J_per_m2": 3.45, "work_function_eV": 4.13, "tensile_surface_stress_averaged_over_directions_N_per_m": 2.7, "outer_atoms_move_out_from_slab_middle_A": {"Ta": -0.11}}, "ground_state": {"method": "r²SCAN", "program": "dft", "energy_above_hull_meV_per_atom": 24, "magnetic_order": "none"}, "notes_on_the_results": {"notes": ["The remaining notes are on the crystal's structure and ground state.", "The crystal lies 24 meV per atom above another structure of this formula, one from OQMD in space group Imma."]}, "run_times": {"this_property": ["The learned potential PET-OMat, first guess at the structure, which DFT may not use (4 atoms): 7 s on 4 vCPUs (AMD EPYC).", "The learned potential PET-OMat, screening and relaxations of candidate slabs, 3 runs (at most 112 atoms): from 15 s (1 face) to 88 s (14 faces) on 16 vCPUs (AMD EPYC), summing to 2.0 min.", "r²SCAN relaxation in a fixed cell, 3 runs (cell with vacuum): from 16 s (20 atoms, 72 k-points, 7 steps) to 94 s (40 atoms, 36 k-points, 6 steps) on 16 vCPUs, summing to 3.0 min.", "r²SCAN relaxation in a fixed cell (8 atoms, 144 k-points, cell with vacuum, 5 steps): 25 s on 4 vCPUs (Intel Xeon).", "r²SCAN single point, 3 runs (cell with vacuum): from 39 s (20 atoms, 153 k-points) to 2.1 min (40 atoms, 85 k-points) on 16 vCPUs (Intel Xeon), summing to 3.8 min.", "r²SCAN single point, 5 runs: from 17 s (4 atoms, 2,890 k-points) to 44 s (8 atoms, 1,785 k-points) on 4 vCPUs (Intel Xeon), summing to 2.5 min.", "Together these used 2.6 vCPU-hours.", "These runs were for 4 cuts of its faces together."]}}